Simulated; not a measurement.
{"formula": "La2Hf2O7", "space_group": "Cmc2_1", "property": "Pockels effect", "method": {"name": "r²SCAN perturbation theory for χ⁽²⁾, the Raman tensors, the Born charges and the vibrations at Γ, in a clamped cell at 0 K and at low optical frequency", "program": "The DFT code, with our own scripts for combining those by Veithen, Gonze and Ghosez's formula", "known_error": "In our tests on ten bulk crystals with gaps over 1.5 eV in r²SCAN, a main entry was typically 16% from the measured one and 0.6 to 1.3 times it, but three or four times off against films of AlN and GaN, and other entries were rougher."}, "notes": ["r is in Voigt's notation, with x, y and z along a, b and c. Symmetry gives the entries that aren't listed, and all change sign in the inverted crystal.", "Each largest value is over all polarisations of the light and directions of the field. The field's sense, which isn't given, is the one that makes r positive, and its parts' signs follow that.", "A field E changes the refractive index n by −n³rE/2.", "The values leave out spin–orbit coupling.", "The remaining notes are on the crystal's structure and ground state.", "The gap in r²SCAN is typically 20 to 30% too narrow, by our tests."], "values": {"largest_r_pm_per_V": 3.2, "largest_n3r_pm_per_V": 29.7, "largest_n3r_over_the_permittivity_along_the_field_pm_per_V": 0.65, "of_the_largest_r": {"light_polarised": "along a", "field": "along c", "electrons_part_pm_per_V": 0.07, "ions_part_pm_per_V": 3.13, "clamped_permittivity_along_the_field": 45.7, "vibrations_that_give_most": [{"frequency_cm-1": 101, "part_pm_per_V": 1.14, "kinetic_energy": "42% on La, 42% on Hf and 16% on O"}, {"frequency_cm-1": 35, "part_pm_per_V": 0.98, "kinetic_energy": "76% on La and 15% on O"}, {"frequency_cm-1": 155, "part_pm_per_V": 0.78, "kinetic_energy": "41% on La, 40% on O and 19% on Hf"}]}, "r_pm_per_V": {"r13": 3.2, "r23": 2.71, "r33": 0.5, "r42": 0.49, "r51": -0.02}, "electrons_parts_pm_per_V": {"r13": 0.07, "r23": 0.1, "r33": -0.21, "r42": 0.1, "r51": 0.07}, "ions_parts_pm_per_V": {"r13": 3.13, "r23": 2.61, "r33": 0.71, "r42": 0.39, "r51": -0.09}, "refractive_indices_for_light_polarised": {"along a": 2.101, "along b": 2.055, "along c": 2.062}}, "structure": {"cell": {"a": 4.076, "b": 27.328, "c": 5.754}, "sites": [["La", "4a", 0, 0.0572, 0], ["La", "4a", 0, 0.215, 0.4316], ["Hf", "4a", 0, 0.3418, 0.4513], ["Hf", "4a", 0, 0.446, 0.9676], ["O", "4a", 0, 0.0426, 0.4453], ["O", "4a", 0, 0.1495, 0.9508], ["O", "4a", 0, 0.2842, 0.6791], ["O", "4a", 0, 0.2911, 0.1886], ["O", "4a", 0, 0.39, 0.7403], ["O", "4a", 0, 0.4104, 0.2729], ["O", "4a", 0, 0.4866, 0.6432]], "relaxed_in": "r²SCAN", "starting_structure": "a guess, made by putting other elements into another crystal's structure, and relaxing or resizing it with learned potentials"}, "ground_state": {"method": "r²SCAN", "program": "dft", "energy_above_hull_meV_per_atom": 64, "magnetic_order": "none"}, "notes_on_the_results": {"notes": ["The electrons' response keeps r²SCAN's own gap, which is about 4.5 eV on its k-mesh, though a mesh can miss the band edges. The cell is clamped, as above its acoustic resonances, so the part that a piezoelectric strain adds is left out.", "The product n³r is largest for about the same light and field as r.", "The ratio of n³r to the clamped permittivity along the field is largest for about the same light and field as r.", "The remaining notes are on the crystal's structure and ground state.", "The crystal lies 64 meV per atom above another structure of this formula, one from the Materials Project in space group Fd-3m."]}, "run_times": {"this_property": ["r²SCAN DFPT Raman tensors and χ⁽²⁾ with their ground state (22 atoms, 15 k-points, 40-point k-mesh for the density and further k-points of its own for the field's response): 4.1 min on 16 vCPUs (AMD EPYC).", "r²SCAN DFPT Γ-point phonons, permittivity and Born charges with their ground state (22 atoms, 40 k-points, further k-points of its own for the field's response): 1.8 min on 16 vCPUs (AMD EPYC).", "Together these used 94 vCPU-minutes."]}}